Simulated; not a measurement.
{"formula": "Mg2Sn5", "space_group": "P4/mbm", "property": "relaxed structure and formation energy", "method": {"name": "r²SCAN", "program": "dft", "known_error": "On alloys and other crystals with few anions or none in our tests, it missed measured formation enthalpies by 0.05 eV per atom and volumes by 1.5% on average. Its competing phases and elements may have used any of our builds. Put on one zero, their energies agreed within 0.13 meV per atom in nine of ten, but about one magnetic run in fifty ended in another state."}, "notes": ["A learned potential took the relaxation's first steps, and DFT finished it. No distortion of lower symmetry was looked for, except any that an order of spins or orbitals brings, so the crystal may be unstable against one.", "The values with spin–orbit coupling rest on a further run, with no atom moved. All the others leave it out.", "The hull is built from a list of measured and predicted phases of these elements, in the same method. Most of those were relaxed by a learned potential and then loosely by DFT, which in a few left the potential's cell as it was.", "The states at the Fermi level are averaged over about 0.1 eV.", "A label such as Sn1 counts that element's sites, in the structure's order.", "The formation energy is relative to hcp Mg and grey Sn.", "Our list of phases has no other structure of this formula, so none was compared.", "r²SCAN puts grey tin, the reference for Sn, about 0.1 eV per atom too far below white tin, the metal (against the real difference in Mehl et al., arXiv:2010.07168). So a metal's formation energy can be about 0.1 eV too high for each Sn atom, as our fit to measured intermetallics also finds, with a wide scatter. That changes its energy above the hull only where elemental Sn is a competing phase."], "values": {"formation_energy_eV_per_atom": 0.011, "energy_above_hull_meV_per_atom": 122, "cohesive_energy_eV_per_atom": 2.81, "band_gap_eV": 0.0, "states_at_fermi_level_per_eV_per_atom": 0.41, "unenhanced_sommerfeld_coefficient_mJ_per_K2_per_mol_of_atoms": 0.97, "density_g_per_cm3": 6.0, "volume_Å3_per_atom": 25.41, "magnetic_order": "none", "formation_energy_with_spin_orbit_eV_per_atom": 0.013, "band_gap_with_spin_orbit_eV": 0.0, "states_at_fermi_level_with_spin_orbit_per_eV_per_atom": 0.41, "dimensions_of_bonding": 3, "is_polar": false, "nearest_neighbours_Å": {"Mg–Sn": 3.08}, "neighbours": {"Mg": "10 Sn (2 at 3.08, 4 at 3.13 and 4 at 3.30 Å) and 2 Mg at 3.20 Å", "Sn1": "4 Mg at 3.08 Å and 6 Sn (2 at 3.20 and 4 at 3.21 Å)", "Sn2": "4 Mg (2 at 3.13 and 2 at 3.30 Å) and 6 Sn (2 at 3.20, 3 at 3.21 and 1 at 3.38 Å)"}, "lowest_mixture_of_other_formulas": [{"formula": "Sn", "share_of_atoms": 0.571}, {"formula": "Mg2Sn", "space_group": "Fm-3m", "share_of_atoms": 0.429, "formation_energy_eV_per_atom": -0.26, "structure_is_from": "the Materials Project"}], "energy_above_that_mixture_meV_per_atom": 122}, "structure": {"cell": {"a": 10.549, "c": 3.197}, "sites": [["Mg", "4g", 0.1767, 0.6767, 0], ["Sn", "2c", 0, 0.5, 0.5], ["Sn", "8j", 0.0697, 0.2034, 0.5]], "relaxed_in": "r²SCAN", "before_relaxation": {"source": "a calculated one from the Alexandria database", "space_group": "P4/mbm", "cell": {"a": 10.518, "c": 3.287}, "sites": [["Mg", "4g", 0.1772, 0.6772, 0], ["Sn", "2c", 0, 0.5, 0.5], ["Sn", "8j", 0.068, 0.2029, 0.5]]}}, "notes_on_the_results": {"notes": ["The relaxed crystal is itself among the listed phases, one from Alexandria.", "No moments survive from a start with parallel spins."]}, "run_times": {"relaxation_and_ground_state": ["The learned potential PET-MAD, first guess at the structure, which DFT may not use (14 atoms): 18 s on 4 vCPUs (AMD EPYC).", "r²SCAN single point, 4 runs (14 atoms): from 17 s (108 k-points, light settings) to 31 s (108 k-points, spin-polarised, light settings) on 4 vCPUs (Intel Xeon), summing to 1.8 min.", "r²SCAN relaxation, 2 runs (14 atoms, 5 steps): 14 s (256 k-points) and 16 s (108 k-points) on 16 vCPUs.", "r²SCAN single point with band energies (14 atoms, 126 k-points, bands at 96 k-points): 7 s on 16 vCPUs (AMD EPYC).", "r²SCAN single point with density of states (14 atoms, 81 k-points, 648-point k-mesh for the density of states): 6 s on 16 vCPUs (AMD EPYC).", "r²SCAN+SOC single point with density of states (14 atoms, 81 k-points, 648-point k-mesh for the density of states): 17 s on 16 vCPUs (AMD EPYC).", "Together these used 24 vCPU-minutes."]}}